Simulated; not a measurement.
{"formula": "Sr3SiAs4", "space_group": "Pnma", "property": "orbital make-up of the electronic states", "method": {"name": "r²SCAN+rVV10, with Löwdin's projections of the states", "program": "our DFT code", "known_error": "In our tests on 61 crystals, our DFT code and VASP agreed within 0.05 eV on a centre and 1 point on a share nine times in ten, but another choice of orbitals often changes a share by 10 to 60% of itself, and typically moves a centre by 0.1 eV, or by 0.3 for an early metal's d and 0.7 for a metal's p."}, "notes": ["Our DFT code projects the states on free atoms' orbitals, made orthogonal by Löwdin's method, and our own script averages over energy, so counts and shares are approximate.", "A shell's centre is the mean energy of the middle 80% of its filled states, over all its element's atoms, and its marks are the means around their 10% and 90% points. Its count includes its share of the bonds, so a formally empty shell has one too.", "Energies are from the valence-band top, and states are counted down to −17 eV. A shell may have gaps between its marks, so its centre is a mean and needn't be a level. Weight in a distant band can pull a mark far out, and the centre too.", "The shares of the highest filled and the lowest empty state are means over any states that are degenerate with them. Those within 0.3 eV can differ, since a flatter band nearby can outweigh that state.", "The rest of the states lies in shells that aren't named, such as most elements' outer s, or in no orbital, as between the atoms. Most metals' empty p shells aren't projected on, so their neighbours' counts and shares take in part of that weight.", "The empty d shell of Sr is projected on for the shares, and not for the counts.", "The d shell of Sr is wide enough to take in part of the neighbours' states, so its weight in the filled states can be too high.", "The remaining notes are on the crystal's structure and ground state.", "The gap in r²SCAN+rVV10 is typically 20 to 30% too narrow, by our tests."], "structure": {"cell": {"a": 8.306, "b": 10.543, "c": 9.707}, "sites": [["Sr", "4c", 0.1606, 0.25, 0.0867], ["Sr", "8d", 0.0362, 0.5502, 0.3115], ["Si", "4c", 0.2673, 0.25, 0.5496], ["As", "4c", 0.0407, 0.25, 0.4048], ["As", "4c", 0.2055, 0.25, 0.7784], ["As", "8d", 0.1367, 0.5472, 0.9642]], "relaxed_in": "r²SCAN+rVV10", "starting_structure": "a calculated one from the Alexandria database"}, "values": {"filled_shells": {"Si 3p": {"electrons_per_atom": 2.5, "centre_eV": null, "lower_mark_eV": null, "upper_mark_eV": -1.9}, "As 4s": {"electrons_per_atom": 1.7, "centre_eV": -10.07, "lower_mark_eV": -12.1, "upper_mark_eV": -5.1}, "As 4p": {"electrons_per_atom": 4.2, "centre_eV": -2.0, "lower_mark_eV": -4.8, "upper_mark_eV": -0.5}}, "shares_within_0.3_eV_of_the_valence_band_top_percent": {"As 4p": 77, "Sr 4d": 17, "Si 3p": 2, "As 4s": 1, "the rest": 3}, "shares_within_0.3_eV_of_the_conduction_band_bottom_percent": {"As 4p": 37, "Sr 4d": 26, "Si 3p": 11, "As 4s": 8, "the rest": 18}, "shares_of_the_highest_filled_state_percent": {"As 4p": 77, "Sr 4d": 18, "Si 3p": 2, "the rest": 3}, "shares_of_the_lowest_empty_state_percent": {"As 4p": 36, "As 4s": 17, "Sr 4d": 7, "Si 3p": 6, "the rest": 33}}, "ground_state": {"method": "r²SCAN+rVV10", "program": "our DFT code", "energy_above_hull_meV_per_atom": 47, "magnetic_order": "none"}, "notes_on_the_results": {"notes": ["Part of Si 3p lies far down, among the s bands, which pull its lower mark down to −10.5 eV, and can pull its centre too, which comes out at −5.01 eV, so neither is given as a value."]}, "run_times": {"this_property": ["Our DFT code, r²SCAN+rVV10 single point with density of states, 2 runs (32 atoms, 3×3×3 k-mesh, 252-point k-mesh for the density of states): 3.9 to 6.2 min each on 16 vCPUs.", "Of these, the runs added for the analysis of the shells (methods run: r²SCAN+rVV10) used 1.7 vCPU-hours.", "Of these, the runs added for the analysis of the band edges (methods run: r²SCAN+rVV10) used 63 vCPU-minutes.", "A calculation may also rest on runs that weren't added for it."]}}